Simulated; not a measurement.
{"formula": "TlCrMo2O8", "space_group": "P-3m1", "property": "effective masses", "method": {"name": "r²SCAN+U without spin–orbit coupling or phonons, as the bare bands' conductivity masses, averaged over each edge's carriers at 300 K", "program": "The DFT code and BoltzTraP2 26.3.1"}, "notes": ["A carrier's mass is the harmonic mean over directions.", "The distance to the next band is the least at one k-point, among the states within 0.1 eV of the edge.", "The masses are averaged over magnetic domains.", "The moments are held in their order, which a real crystal may have lost at 300 K. Another order, even of nearly the same energy, can halve or double a heavy mass.", "Values are capped at 50 mₑ. A heavier mass is only rough, and the interpolation's noise can make it far too light.", "These masses can depend strongly on the U, and with the same U two codes differed by a quarter in one of our tests. Real carriers in such a crystal may hop as small polarons, which are left out.", "The remaining notes are on the crystal's structure and ground state.", "In our tests on oxides, the gap in r²SCAN with a U missed measured ones by 0.5 eV on average, and was about as often too wide as too narrow.", "r²SCAN+U can choose the wrong magnetic order, or give one to a crystal that really has none."], "caution": "Some of these results are doubtful; see the notes after them.", "structure": {"cell": {"a": 5.663, "c": 7.339}, "sites": [["Tl", "1a", 0, 0, 0], ["Cr", "1b", 0, 0, 0.5], ["Mo", "2d", "1/3", "2/3", 0.2668], ["O", "2d", "1/3", "2/3", 0.0319], ["O", "6i", 0.161, 0.839, 0.3425]], "relaxed_in": "r²SCAN+U (U = 1 eV on Cr and 2.7 eV on Mo)", "starting_structure": "a calculated one from the Open Quantum Materials Database"}, "values": {"electron_mass_mₑ": 2.1, "electron_masses_by_direction_mₑ": {"in the ab plane": 1.5, "along c": 22}, "electron_density_of_states_mass_mₑ": 2.8, "effective_density_of_conduction_states_at_300_K_per_cm3": 1.2e+20, "distance_to_the_next_conduction_band_of_its_spin_eV": 0.01, "hole_mass_mₑ": 5.6, "hole_masses_by_direction_mₑ": {"in the ab plane": 3.9, "along c": "over 50"}, "hole_density_of_states_mass_mₑ": 11, "effective_density_of_valence_states_at_300_K_per_cm3": 8.7e+20, "distance_to_the_next_valence_band_of_its_spin_eV": 0.04}, "ground_state": {"method": "r²SCAN+U", "program": "dft", "energy_above_hull_meV_per_atom": 6, "magnetic_order": "antiferromagnetic"}, "notes_on_the_results": {"notes": ["Holes: 3.85 mₑ in the ab plane and 58 along c, with a harmonic mean of 5.59. Their density-of-states mass, with all bands and valleys, is 10.7 mₑ. At the edge's own wavevector, the next band of its spin lies 0.14 eV lower. Among the states within 0.1 eV of the edge, that vertical distance falls to about 0.04 eV.", "The magnetic cell is twice as large as the crystal's primitive cell. That folds the bands, so the next band can be the same one, brought from another wavevector.", "The remaining notes are on the crystal's structure and ground state.", "The crystal lies 6 meV per atom above another structure of this formula, one from the Materials Project in space group Pnma."], "on_the_method": {"known_error": "We have no test on magnets or on bands as narrow as its holes', whose masses depend strongly on the functional and the U, and whose real carriers often hop as small polarons."}}, "run_times": {"this_property": ["r²SCAN+U single point with band energies, 5 runs (24 atoms, 144 k-points, spin-polarised): from 70 s (bands at 40 k-points) to 2.5 min (bands at 270 k-points) on 16 vCPUs (Intel Xeon), summing to 9.7 min.", "BoltzTraP2, band interpolation and Boltzmann transport (24 atoms, 14 bands, 558 irreducible k-points): 8 s on 4 vCPUs (AMD EPYC).", "Together these used 2.6 vCPU-hours."]}}